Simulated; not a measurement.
{"formula": "Zr2Ru5AlB2", "space_group": "P4/mbm", "property": "orbital make-up of the electronic states", "method": {"name": "r²SCAN, with Löwdin's projections of the states", "program": "our DFT code", "known_error": "In our tests on 61 crystals, our DFT code and VASP agreed within 0.05 eV on a centre and 1 point on a share nine times in ten, but another choice of orbitals often changes a share by 10 to 60% of itself, and typically moves a centre by 0.1 eV, or by 0.3 for an early metal's d and 0.7 for a metal's p."}, "notes": ["Our DFT code projects the states on free atoms' orbitals, made orthogonal by Löwdin's method, and our own script averages over energy, so counts and shares are approximate.", "A shell's centre is the mean energy of the middle 80% of its filled states, over all its element's atoms, and its marks are the means around their 10% and 90% points. Its count includes its share of the bonds, so a formally empty shell has one too.", "Energies are from the Fermi level, and states are counted down to −12 eV, or −17 for Zr 4d, Al 3p and B 2p. A shell may have gaps between its marks, so its centre is a mean and needn't be a level. Weight in a distant band can pull a mark far out, and the centre too.", "Densities of states are of both spins, and are converged to about 5%, except beside narrow peaks and in dips. Those at the Fermi level are averaged over about 0.1 eV, so beside a steep edge they take in its tail.", "The rest of the states lies in shells that aren't named, such as most elements' outer s, or in no orbital, as between the atoms. Most metals' empty p shells aren't projected on, so their neighbours' counts and shares take in part of that weight."], "values": {"filled_shells": {"Zr 4d": {"electrons_per_atom": 2.8, "centre_eV": -2.62, "lower_mark_eV": -5.4, "upper_mark_eV": -0.6}, "Ru 4d": {"electrons_per_atom": 7.3, "centre_eV": -2.48, "lower_mark_eV": -5.1, "upper_mark_eV": -0.6}, "Al 3p": {"electrons_per_atom": 2.2, "centre_eV": -3.01, "lower_mark_eV": -5.9, "upper_mark_eV": -0.8}, "B 2p": {"electrons_per_atom": 2.4, "centre_eV": -3.93, "lower_mark_eV": -5.8, "upper_mark_eV": -1.2}}, "states_at_the_fermi_level_per_eV_per_atom": 0.54, "mean_states_per_eV_per_atom_in_ranges_from_the_fermi_level": {"−1.5 to 0 eV": 1.02, "−0.3 to 0 eV": 0.67, "0 to 0.3 eV": 0.42, "0 to 1.5 eV": 0.29}, "shares_at_the_fermi_level_percent": {"Ru 4d": 70, "Zr 4d": 14, "B 2p": 4, "Al 3p": 3, "the rest": 9}, "states_at_the_fermi_level_per_eV_per_atom_of_its_element": {"Zr 4d": 0.37, "Ru 4d": 0.76, "Al 3p": 0.18, "B 2p": 0.098}}, "structure": {"cell": {"a": 9.322, "c": 3.063}, "sites": [["Zr", "4g", 0.1754, 0.6754, 0], ["Ru", "2c", 0, 0.5, 0.5], ["Ru", "8j", 0.0705, 0.2154, 0.5], ["Al", "2a", 0, 0, 0], ["B", "4g", 0.3755, 0.8755, 0]], "relaxed_in": "r²SCAN", "starting_structure": "a calculated one from the Alexandria database"}, "ground_state": {"method": "r²SCAN", "program": "our DFT code", "energy_above_hull_meV_per_atom": 0, "magnetic_order": "none"}, "notes_on_the_results": {"notes": ["Within 1.5 eV of the Fermi level the density of states, per eV and atom and averaged over about 0.1 eV, is highest (1.25) at −0.70 eV. Within 1.5 eV of the Fermi level it is lowest (0.12) at +1.10 eV."]}, "run_times": {"this_property": ["Our DFT code, r²SCAN single point with density of states (20 atoms, 192 k-points, 1,029-point k-mesh for the density of states): 32 s on 16 vCPUs (AMD EPYC)."]}}